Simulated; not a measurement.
{"formula": "Ag2MnF6", "space_group": "P-3", "property": "relaxed structure and formation energy", "method": {"name": "r²SCAN+U (U = 1.7 eV on Mn)", "program": "dft", "known_error": "On oxides and halides with a U in our tests, it missed measured formation enthalpies by 0.03 eV per atom and volumes by 1% on average. Its competing phases and elements may have used any of our builds. Put on one zero, their energies agreed within 0.13 meV per atom in nine of ten, but about one magnetic run in fifty ended in another state."}, "notes": ["A learned potential took the relaxation's first steps, and DFT finished it. No distortion of lower symmetry was looked for, except any that an order of spins or orbitals brings, so the crystal may be unstable against one.", "The hull is built from a list of measured and predicted phases of these elements, in the same method. Most of those were relaxed by a learned potential and then loosely by DFT, which in a few left the potential's cell as it was.", "The energies of the metals with a U, and of O₂, F₂ and Cl₂, each have a shift that is fitted to measured formation enthalpies.", "In our tests on fluorides of Cr and Co, the method favoured the metal's higher valence by about 0.2 eV per metal atom, which bears on the energy above the hull.", "The formation energy is relative to fcc Ag, Mn's fitted energy and F₂'s fitted energy.", "In our tests on five chlorides and bromides, the gap in r²SCAN with a U was up to 1.5 eV too narrow. We have tested no fluoride, whose gap may be several eV too narrow.", "r²SCAN+U can choose the wrong magnetic order, or give one to a crystal that really has none."], "caution": "Some of these results are doubtful; see the notes after them.", "values": {"formation_energy_eV_per_atom": -2.009, "energy_above_hull_meV_per_atom": 0, "band_gap_eV": 1.62, "gap_is_direct": false, "least_direct_gap_eV": 1.67, "density_g_per_cm3": 5.44, "volume_Å3_per_atom": 13.05, "magnetic_order": "ferromagnetic", "kind_of_order_is_decided_in_this_method": false, "net_moment_μB_per_formula_unit": 3.0, "dimensions_of_bonding": 3, "is_polar": false, "nearest_neighbours_Å": {"Mn–F": 1.82, "Ag–F": 2.39}, "neighbours": {"Ag": "6 F (3 at 2.39 and 3 at 2.49 Å)", "Mn": "6 F at 1.82 Å [MnF₆ octahedron]", "F": "1 Mn at 1.82 Å and 2 Ag at 2.39 and 2.49 Å"}, "shortest_distances_of_other_pairs_Å": {"Ag–Ag": 3.26, "Ag–Mn": 3.62}, "lowest_mixture_of_other_formulas": [{"formula": "Ag3MnF8", "space_group": "R-3", "share_of_atoms": 0.667, "formation_energy_eV_per_atom": -1.847, "structure_is_by_analogy": true}, {"formula": "AgMnF4", "space_group": "P2_1/c", "share_of_atoms": 0.333, "formation_energy_eV_per_atom": -2.283, "structure_is_from": "our own calculations"}], "energy_above_that_mixture_meV_per_atom": -16}, "structure": {"cell": {"a": 5.402, "c": 4.648}, "sites": [["Ag", "2d", "1/3", "2/3", 0.3966], ["Mn", "1a", 0, 0, 0], ["F", "6g", 0.0691, 0.306, 0.7771]], "relaxed_in": "r²SCAN+U (U = 1.7 eV on Mn)", "before_relaxation": {"source": "a calculated one, made by putting other elements into a structure from the Materials Project or the Crystallography Open Database and relaxing it with the learned potential PET-OMat", "space_group": "C2/m", "cell": {"a": 5.531, "b": 9.538, "c": 4.937, "beta": 92.27}, "sites": [["Ag", "4g", 0, 0.3396, 0], ["Mn", "2c", 0, 0, 0.5], ["F", "4i", 0.2771, 0, 0.2951], ["F", "8j", 0.1379, 0.1395, 0.7253]]}}, "notes_on_the_results": {"notes": ["Opposed spins lay about as low or lower in the rougher runs, and that order may not have been relaxed in the structure by which parallel spins then gained, so the kind of order isn't decided.", "The crystal's relaxation began in space group C2/m with 9 atoms in the primitive cell, and didn't keep that symmetry, though it ended within 0.03 Å of some that it had lacked.", "Through its 6 F, Ag shares edges with 3 Ag, and corners with 6 Mn. Through its 6 F, Mn shares corners with 12 Ag.", "Another structure of this formula, one from OQMD in space group P4_2/mnm, lies 6 meV per atom above the crystal.", "Occupations of the d shells' natural orbitals, out of 1 for each spin, with U = 1.7 eV on Mn: Mn, majority 0.99 × 3, 0.43 × 2 and minority 0.28 × 2, 0.12 × 3.", "The band gap is indirect, from a point near k = (0.32, 0.33, 0.24) to L. Both edges of the gap belong to the majority spin. The least direct gap within one spin lies at L. Here k is in the reciprocal axes of the conventional cell."]}, "run_times": {"relaxation_and_ground_state": ["r²SCAN+U single point, 11 runs (spin-polarised): from 7 s (9 atoms, 4×4×4 k-mesh, light settings) to 19 s (9 atoms, 384 k-points) on 4 vCPUs (AMD EPYC), summing to 2.5 min.", "r²SCAN+U single point, 9 runs (spin-polarised): from 7 s (18 atoms, 96 k-points, light settings) to 39 s (36 atoms, 96 k-points) on 16 vCPUs (AMD EPYC), summing to 2.4 min.", "r²SCAN+U relaxation, 6 runs (spin-polarised): from 11 s (18 atoms, 50 k-points, 2 steps) to 48 s (36 atoms, 24 k-points, 14 steps) on 16 vCPUs (AMD EPYC), summing to 2.0 min.", "r²SCAN+U single point (9 atoms, 4×4×4 k-mesh, light settings): 7 s on 4 vCPUs (AMD EPYC).", "r²SCAN+U single point with band energies, 2 runs (9 atoms, 336 k-points, spin-polarised): 14 s (bands at 36 k-points) and 20 s (bands at 261 k-points) on 16 vCPUs (AMD EPYC).", "Together these used 90 vCPU-minutes."]}}